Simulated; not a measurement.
{"formula": "KBeGaCl4", "space_group": "P2_1/m", "property": "band gap", "method": {"name": "HSE06, without phonons or spin–orbit coupling, but for the values that name the coupling", "program": "dft"}, "notes": ["HSE06's band edges were sought on its k-mesh, at points where the ground state's bands lie at or near their edges, and where its own levels pointed to a narrower gap. So a place that symmetry doesn't fix is usually taken from those bands, and is only rough.", "Coordinates of k are in the reciprocal axes of the conventional cell."], "values": {"band_gap_eV": 5.16, "gap_type": "indirect", "valence_top_at": "zone-boundary point k = (0, 0.5, 0.5)", "conduction_bottom_at": "zone-boundary point k = (0, 0, 0.5)", "least_direct_gap_eV": 5.48, "least_direct_gap_at": "near k = (0.38, 0, 0.28)", "band_gap_with_spin_orbit_eV": 5.15}, "structure": {"cell": {"a": 6.352, "b": 6.608, "c": 8.642, "beta": 108.43}, "sites": [["K", "2e", 0.2078, 0.25, 0.0259], ["Be", "2e", 0.8164, 0.25, 0.2281], ["Ga", "2e", 0.2858, 0.25, 0.5584], ["Cl", "2e", 0.5904, 0.25, 0.3463], ["Cl", "2e", 0.6783, 0.25, 0.982], ["Cl", "4f", -0.0227, 0.5074, 0.7055]], "relaxed_in": "r²SCAN+rVV10", "starting_structure": "a calculated one from the Alexandria database"}, "ground_state": {"method": "r²SCAN+rVV10", "program": "dft", "energy_above_hull_meV_per_atom": 65, "band_gap_eV": 4.55, "magnetic_order": "none"}, "notes_on_the_results": {"notes": ["The gap with spin–orbit coupling is HSE06's, less the 0.01 eV that the coupling takes from the gap in r²SCAN on this structure."], "on_the_method": {"known_error": "In our tests on ten ionic halides to which it gave 4 to 6 eV, HSE06 was 1.1 to 2.6 eV narrower than the measured band gap."}}, "run_times": {"this_property": ["HSE06 single point with band energies (14 atoms, 20 k-points, bands at 9 k-points): 10 s on 16 vCPUs (AMD EPYC).", "r²SCAN single point (14 atoms, 30 k-points): 10 s on 4 vCPUs (Intel Xeon).", "r²SCAN single point (14 atoms, 120 k-points): 7 s on 16 vCPUs (Intel Xeon).", "r²SCAN single point with band energies, 2 runs (14 atoms, 30 k-points): 5 s (bands at 63 k-points) and 19 s (bands at 77 k-points) on 16 vCPUs.", "r²SCAN+SOC single point with band energies (14 atoms, 30 k-points, with a search for the band edges over many further k-points): 16 s on 16 vCPUs (Intel Xeon).", "Together these used 16 vCPU-minutes.", "Of these, the runs added for a study of the band edges with spin–orbit coupling (methods run: r²SCAN, r²SCAN+SOC) used 13 vCPU-minutes.", "A calculation may also rest on runs that weren't added for it."]}}